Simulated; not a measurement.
{"formula": "IBrCl5", "space_group": "C2", "property": "orbital make-up of the electronic states", "method": {"name": "r²SCAN+rVV10, with Löwdin's projections of the states", "program": "our DFT code", "known_error": "In our tests on 61 crystals, our DFT code and VASP agreed within 0.05 eV on a centre and 1 point on a share nine times in ten, but another choice of orbitals often changes a share by 10 to 60% of itself, and typically moves a centre by 0.1 eV, or by 0.3 for an early metal's d and 0.7 for a metal's p."}, "notes": ["Our DFT code projects the states on free atoms' orbitals, made orthogonal by Löwdin's method, and our own script averages over energy, so counts and shares are approximate.", "A shell's centre is the mean energy of the middle 80% of its filled states, over all its element's atoms, and its marks are the means around their 10% and 90% points. Its count includes its share of the bonds, so a formally empty shell has one too.", "Energies are from the valence-band top, and states are counted down to −17 eV. A shell may have gaps between its marks, so its centre is a mean and needn't be a level. Weight in a distant band can pull a mark far out, and the centre too.", "The shares of the highest filled and the lowest empty state are means over any states that are degenerate with them. Those within 0.3 eV can differ, since a flatter band nearby can outweigh that state.", "The rest of the states lies in shells that aren't named, such as most elements' outer s, or in no orbital, as between the atoms.", "These states are calculated without spin–orbit coupling, which would split Br 4p and I 5p.", "The remaining notes are on the crystal's structure and ground state.", "The gap of a halide in r²SCAN+rVV10 is typically 25 to 35% too narrow, by our tests."], "values": {"filled_shells": {"I 5p": {"electrons_per_atom": 3.6, "centre_eV": null, "lower_mark_eV": null, "upper_mark_eV": -1.5}, "Br 4p": {"electrons_per_atom": 4.9, "centre_eV": -1.87, "lower_mark_eV": -5.4, "upper_mark_eV": -0.4}, "Cl 3p": {"electrons_per_atom": 5.3, "centre_eV": -2.39, "lower_mark_eV": -5.3, "upper_mark_eV": -1.0}}, "shares_within_0.3_eV_of_the_valence_band_top_percent": {"Br 4p": 55, "Cl 3p": 43, "I 5p": 2, "the rest": 1}, "shares_within_0.3_eV_of_the_conduction_band_bottom_percent": {"Cl 3p": 52, "I 5p": 43, "the rest": 4}, "shares_of_the_highest_filled_state_percent": {"Br 4p": 55, "Cl 3p": 44, "I 5p": 1}, "shares_of_the_lowest_empty_state_percent": {"Cl 3p": 52, "I 5p": 43, "the rest": 5}}, "structure": {"cell": {"a": 9.748, "b": 12.311, "c": 7.595, "beta": 100.91}, "sites": [["I", "2a", 0, 0, 0], ["I", "2b", 0, 0.1688, 0.5], ["Br", "4c", 0.0041, 0.5694, 0.7511], ["Cl", "2a", 0, 0.4494, 0], ["Cl", "2b", 0, 0.6873, 0.5], ["Cl", "4c", 0.1116, 0.8702, 0.8483], ["Cl", "4c", 0.1235, 0.1675, 0.8393], ["Cl", "4c", 0.1617, 0.3099, 0.4394], ["Cl", "4c", 0.166, 0.0281, 0.4456]], "relaxed_in": "r²SCAN+rVV10", "starting_structure": "a calculated one from the Alexandria database"}, "ground_state": {"method": "r²SCAN+rVV10", "program": "our DFT code", "energy_above_hull_meV_per_atom": 57, "magnetic_order": "none"}, "notes_on_the_results": {"notes": ["Part of I 5p lies far down, among the s bands, which pull its lower mark down to −12.2 eV, and can pull its centre too, which comes out at −5.56 eV, so neither is given as a value."]}, "run_times": {"this_property": ["Our DFT code, r²SCAN+rVV10 single point with density of states (14 atoms, 4×4×4 k-mesh, 8×8×8 k-mesh for the density of states): 1.8 min on 16 vCPUs (Intel Xeon)."]}}